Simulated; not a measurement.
{"formula": "Li2P2S6", "space_group": "C2/m", "property": "infrared spectrum", "method": {"name": "r²SCAN, from the harmonic vibrations at Γ and the Born charges", "program": "dft", "known_error": "In our tests of r²SCAN on 200 measured infrared and Raman lines of 41 crystals, half of the frequencies were within 1.6% and nine in ten within 7%, soft ones worst, but no intensity was compared with a measurement."}, "notes": ["By symmetry, the optical modes are 8Ag + 7Bg, seen in Raman spectra alone; and 4Au + 8Bu, seen in infrared spectra alone.", "Only a few kinds of bond are examined in naming a mode's motion, so it may also stretch others.", "The lines are at their harmonic, transverse frequencies. Stability away from Γ wasn't calculated. Intensities are areas, averaged over directions and for a mole of the formula as it's written. A relative one has the largest as 100, and is null where symmetry forbids the line. Brackets give the direction of the field that is absorbed. Only the main shares of the kinetic energy are given.", "The remaining notes are on the crystal's structure and ground state.", "The gap in r²SCAN is typically 20 to 30% too narrow, by our tests."], "caution": "Some of these results are doubtful; see the notes after them.", "values": {"infrared_active_lines": 12, "strongest_line_cm-1": 512, "its_intensity_km_per_mol": 1292, "total_intensity_km_per_mol": 4072, "highest_polar_longitudinal_frequency_cm-1": 671, "lines": [{"frequency_cm-1": 29, "symmetry": "Bg", "relative_intensity": null, "raman_active": true, "kinetic_energy": "S 71%, Li 29%", "motion": "turns P₂S₆ groups"}, {"frequency_cm-1": 56, "symmetry": "Bu (⊥ b)", "relative_intensity": 4, "raman_active": false, "kinetic_energy": "S 78%, Li 21%", "motion": "bends P₂S₆ groups"}, {"frequency_cm-1": 98, "symmetry": "Bg", "relative_intensity": null, "raman_active": true, "kinetic_energy": "S 79%", "motion": "turns P₂S₆ groups"}, {"frequency_cm-1": 115, "symmetry": "Ag", "relative_intensity": null, "raman_active": true, "kinetic_energy": "S 85%, P 15%", "motion": "turns P₂S₆ groups"}, {"frequency_cm-1": 149, "symmetry": "Bg", "relative_intensity": null, "raman_active": true, "kinetic_energy": "Li 59%, S 39%"}, {"frequency_cm-1": 167, "symmetry": "Bu (⊥ b)", "relative_intensity": 20, "raman_active": false, "kinetic_energy": "Li 66%, S 33%"}, {"frequency_cm-1": 169, "symmetry": "Au (∥ b)", "relative_intensity": 1, "raman_active": false, "kinetic_energy": "S 93%", "motion": "bends P₂S₆ groups"}, {"frequency_cm-1": 173, "symmetry": "Ag", "relative_intensity": null, "raman_active": true, "kinetic_energy": "S 85%", "motion": "bends P₂S₆ groups"}, {"frequency_cm-1": 177, "symmetry": "Au (∥ b)", "relative_intensity": 0, "raman_active": false, "kinetic_energy": "S 74%", "motion": "bends P₂S₆ groups"}, {"frequency_cm-1": 190, "symmetry": "Bg", "relative_intensity": null, "raman_active": true, "kinetic_energy": "S 93%", "motion": "bends P₂S₆ groups"}, {"frequency_cm-1": 209, "symmetry": "Ag", "relative_intensity": null, "raman_active": true, "kinetic_energy": "S 70%, P 22%", "motion": "bends P₂S₆ groups"}, {"frequency_cm-1": 217, "symmetry": "Bu (⊥ b)", "relative_intensity": 18, "raman_active": false, "kinetic_energy": "S 47%, Li 42%", "motion": "bends P₂S₆ groups"}, {"frequency_cm-1": 223, "symmetry": "Bg", "relative_intensity": null, "raman_active": true, "kinetic_energy": "Li 68%, S 18%"}, {"frequency_cm-1": 260, "symmetry": "Bu (⊥ b)", "relative_intensity": 11, "raman_active": false, "kinetic_energy": "S 80%", "motion": "bends P₂S₆ groups"}, {"frequency_cm-1": 274, "symmetry": "Bu (⊥ b)", "relative_intensity": 40, "raman_active": false, "kinetic_energy": "Li 51%, S 46%"}, {"frequency_cm-1": 276, "symmetry": "Au (∥ b)", "relative_intensity": 33, "raman_active": false, "kinetic_energy": "Li 76%, S 24%"}, {"frequency_cm-1": 279, "symmetry": "Bg", "relative_intensity": null, "raman_active": true, "kinetic_energy": "S 52%, Li 30%, P 17%", "motion": "bends P₂S₆ groups"}, {"frequency_cm-1": 296, "symmetry": "Ag", "relative_intensity": null, "raman_active": true, "kinetic_energy": "S 49%, Li 28%, P 23%", "motion": "bends P₂S₆ groups"}, {"frequency_cm-1": 317, "symmetry": "Ag", "relative_intensity": null, "raman_active": true, "kinetic_energy": "Li 54%, S 39%"}, {"frequency_cm-1": 371, "symmetry": "Bg", "relative_intensity": null, "raman_active": true, "kinetic_energy": "P 52%, S 48%", "motion": "stretches P–S antisymmetrically"}, {"frequency_cm-1": 392, "symmetry": "Bu (⊥ b)", "relative_intensity": 11, "raman_active": false, "kinetic_energy": "S 85%", "motion": "stretches P–S"}, {"frequency_cm-1": 417, "symmetry": "Ag", "relative_intensity": null, "raman_active": true, "kinetic_energy": "S 98%", "motion": "stretches P–S symmetrically"}, {"frequency_cm-1": 512, "symmetry": "Bu (⊥ b)", "relative_intensity": 100, "raman_active": false, "kinetic_energy": "S 51%, P 49%", "motion": "stretches P–S"}, {"frequency_cm-1": 536, "symmetry": "Au (∥ b)", "relative_intensity": 9, "raman_active": false, "kinetic_energy": "P 63%, S 37%", "motion": "stretches P–S"}, {"frequency_cm-1": 585, "symmetry": "Ag", "relative_intensity": null, "raman_active": true, "kinetic_energy": "P 63%, S 36%", "motion": "stretches P–S symmetrically"}, {"frequency_cm-1": 633, "symmetry": "Bu (⊥ b)", "relative_intensity": 69, "raman_active": false, "kinetic_energy": "P 62%, S 37%", "motion": "stretches P–S antisymmetrically"}, {"frequency_cm-1": 643, "symmetry": "Ag", "relative_intensity": null, "raman_active": true, "kinetic_energy": "P 62%, S 37%", "motion": "stretches P–S antisymmetrically"}]}, "structure": {"cell": {"a": 11.231, "b": 7.065, "c": 6.61, "beta": 125.88}, "sites": [["Li", "4g", 0, 0.2423, 0], ["P", "4i", 0.1519, 0, 0.5769], ["S", "4h", 0, 0.2205, 0.5], ["S", "4i", 0.1943, 0, 0.3226], ["S", "4i", 0.3199, 0, 0.9344]], "relaxed_in": "r²SCAN", "starting_structure": "a measured one from the Crystallography Open Database"}, "ground_state": {"method": "r²SCAN", "program": "dft", "energy_above_hull_meV_per_atom": 16, "magnetic_order": "none"}, "notes_on_the_results": {"notes": ["The Born charges, as means over directions and each element's atoms, are 1.20 for Li, 2.67 for P and −1.29 for S. A line's dipole needn't follow from the mean Born charges, since their principal values run from 1.03 to 3.90 for P and from −2.53 to −0.55 for S.", "The lowest vibration at Γ, at 29 cm⁻¹, is too near zero to tell whether the crystal would distort."]}, "run_times": {"this_property": ["r²SCAN DFPT Γ-point phonons, permittivity and Born charges with their ground state (10 atoms, 4×4×4 k-mesh, further k-points of its own for the field's response): 23 s on 16 vCPUs (Intel Xeon).", "r²SCAN DFPT Γ-point phonons with their ground state (10 atoms, 288 k-points): 44 s on 16 vCPUs (Intel Xeon).", "Together these used 18 vCPU-minutes."]}}